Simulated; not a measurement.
{"formula": "FeIr4Ga3", "space_group": "P4/mmm", "property": "magnetic ground state among collinear orders", "method": {"name": "r²SCAN", "program": "dft", "known_error": "On metals of V to Ni other than oxides and halides in our tests, it told rightly whether a magnet has a net moment or is an antiferromagnet in 82 of 96, made strong magnets' net moments 14% too large on average, and gave moments to 13 of 22 that have no magnetic order. Its competing phases and elements may have used any of our builds. Put on one zero, their energies agreed within 0.13 meV per atom in nine of ten, but about one magnetic run in fifty ended in another state."}, "notes": ["The moments are spins alone, and a site's is that within a sphere whose radius is about 0.4 of its atom's shortest bond.", "The values with spin–orbit coupling rest on a further run, with no atom moved and the spins started along c. All the others leave it out.", "Moments that are too large can reverse the polarisation's sign, as they do in iron.", "r²SCAN puts the magnetic metals Cr, Fe and Co too low in energy beside many of their compounds, so one that has been made can seem unstable, most of all where that element is among its competing phases.", "In our tests r²SCAN made most magnetic metals' net moments too large, a few by over half. A weak moment can be several times too large, and even a large one may not be real."], "caution": "Some of these results are doubtful; see the notes after them.", "values": {"magnetic_order": "ferromagnetic", "kind_of_order_is_decided_in_this_method": false, "net_moment_μB_per_formula_unit": 4.56, "magnetisation_T": 0.48, "site_moments_μB": {"Fe": 3.39, "Ir": 0.3}, "spin_polarisation_at_fermi_level_percent": -39, "with_spin_orbit": {"sizes_of_spin_moments_μB": {"Fe": 3.36, "Ir": 0.25}, "net_spin_moment_μB_per_formula_unit": 4.35}, "without_it_on_the_same_k_points": {"sizes_of_spin_moments_μB": {"Fe": 3.38, "Ir": 0.29}, "net_spin_moment_μB_per_formula_unit": 4.5}, "list_of_orders": [{"order": "spins opposed in none of the Fe–Fe pairs at 4.28 Å and all at 6.00 Å", "energy_meV_per_magnetic_atom": -12.0}, {"order": "parallel spins", "energy_meV_per_magnetic_atom": 0}, {"order": "spins opposed in all of the Fe–Fe pairs at 4.28 Å and all at 6.00 Å", "energy_meV_per_magnetic_atom": 48}, {"order": "spins opposed in half of the Fe–Fe pairs at 4.28 Å and none at 6.00 Å", "energy_meV_per_magnetic_atom": 49}]}, "structure": {"cell": {"a": 4.287, "c": 5.984}, "sites": [["Fe", "1a", 0, 0, 0], ["Ir", "4i", 0, 0.5, 0.2507], ["Ga", "1b", 0, 0, 0.5], ["Ga", "1c", 0.5, 0.5, 0], ["Ga", "1d", 0.5, 0.5, 0.5]], "relaxed_in": "r²SCAN", "starting_structure": "a calculated one from the Alexandria database"}, "ground_state": {"method": "r²SCAN", "program": "dft", "energy_above_hull_meV_per_atom": 6}, "notes_on_the_results": {"notes": ["By their coarse meshes of k-points, the list's energies can be several meV off.", "The polarisation is averaged over about 0.1 eV, and is negative since it favours the minority spin.", "The magnetic order is undecided, since the lowest states are too close to rank with confidence. One of them has opposed spins and no net moment, and the values are for another.", "This is the lowest state found from eight collinear starts. The list's distances and energies, per Fe, are from rougher runs with fewer k-points, on the structure relaxed from parallel spins. With the two compared states relaxed and with the full k-points, the best other state lies 0.8 meV per Fe higher. The list leaves out further states, from +75 up."]}}